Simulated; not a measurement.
{"formula": "ScMgAg2", "space_group": "P4/mmm", "property": "orbital make-up of the electronic states", "method": {"name": "r²SCAN, with Löwdin's projections of the states", "program": "our DFT code", "known_error": "In our tests on 61 crystals, our DFT code and VASP agreed within 0.05 eV on a centre and 1 point on a share nine times in ten, but another choice of orbitals often changes a share by 10 to 60% of itself, and typically moves a centre by 0.1 eV, or by 0.3 for an early metal's d and 0.7 for a metal's p."}, "notes": ["Our DFT code projects the states on free atoms' orbitals, made orthogonal by Löwdin's method, and our own script averages over energy, so counts and shares are approximate.", "A shell's centre is the mean energy of the middle 80% of its filled states, over all its element's atoms, and its marks are the means around their 10% and 90% points. Its count includes its share of the bonds, so a formally empty shell has one too.", "Energies are from the Fermi level, and states are counted down to −12 eV, or −17 for Sc 3d. A shell may have gaps between its marks, so its centre is a mean and needn't be a level. Weight in a distant band can pull a mark far out, and the centre too.", "Densities of states are of both spins, and are converged to about 5%, except beside narrow peaks and in dips. Those at the Fermi level are averaged over about 0.1 eV, so beside a steep edge they take in its tail.", "The d shell of Sc is wide enough to take in part of the neighbours' states, so its weight in the filled states and at the Fermi level can be too high."], "caution": "Some of these results are doubtful; see the notes after them.", "structure": {"cell": {"a": 3.365, "c": 6.74}, "sites": [["Sc", "1a", 0, 0, 0], ["Mg", "1b", 0, 0, 0.5], ["Ag", "2h", 0.5, 0.5, 0.2525]], "relaxed_in": "r²SCAN", "starting_structure": "a calculated one from the Open Quantum Materials Database"}, "values": {"filled_shells": {"Sc 3d": {"electrons_per_atom": 1.9, "centre_eV": -1.81, "lower_mark_eV": -5.5, "upper_mark_eV": -0.2}, "Ag 4d": {"electrons_per_atom": 9.8, "centre_eV": -5.35, "lower_mark_eV": -5.9, "upper_mark_eV": -4.7}}, "states_at_the_fermi_level_per_eV_per_atom": 0.54, "mean_states_per_eV_per_atom_in_ranges_from_the_fermi_level": {"−1.5 to 0 eV": 0.44, "−0.3 to 0 eV": 0.53, "0 to 0.3 eV": 0.53, "0 to 1.5 eV": 0.67}, "shares_at_the_fermi_level_percent": {"Sc 3d": 52, "Ag 4d": 5, "the rest": 43}, "states_at_the_fermi_level_per_eV_per_atom_of_its_element": {"Sc 3d": 1.12, "Ag 4d": 0.055}}, "ground_state": {"method": "r²SCAN", "program": "our DFT code", "energy_above_hull_meV_per_atom": 24, "magnetic_order": "none"}, "notes_on_the_results": {"notes": ["Within 1.5 eV of the Fermi level the density of states, per eV and atom and averaged over about 0.1 eV, is highest (0.90) at +0.60 eV. Within 1.5 eV of the Fermi level it is lowest (0.34) at the lower end of that range.", "The rest of the states lies in shells that aren't named, such as most elements' outer s, or in no orbital, as between the atoms. At the Fermi level it is so large that the named shells are a poor description. Most metals' empty p shells aren't projected on, so their neighbours' counts and shares take in part of that weight.", "The remaining notes are on the crystal's structure and ground state.", "The crystal lies 24 meV per atom above another structure of this formula, one from the Materials Project in space group Fm-3m."]}, "run_times": {"this_property": ["Our DFT code, r²SCAN single point with density of states (4 atoms, 726 k-points, 4,000-point k-mesh for the density of states): 32 s on 4 vCPUs (Intel Xeon)."]}}